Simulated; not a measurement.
{"molecule": "Sc(SMe)3", "what": "The cross section and rate for the ionisation of tris(methanethiolato)scandium by electrons, with its polarisability, in the gas", "formula": "C3H9S3Sc", "ligands": {"SMe": "methanethiolato"}, "about": "Each species is calculated as one molecule in vacuum, in its lowest form found. Molecules are chosen to fill series, and some have never been made.", "note": "Sc(SMe)3 has 1 further Sc–H contact at a bonding distance (2.21 Å).", "series": ["The ions of M(SMe)3, in the gas", "The ions of ScX3, in the gas", "The ions of ScCl₃₋ₙ(SMe)ₙ, in the gas"], "method": {"structure": "The lowest form found of the neutral, a singlet, from starts that the learned potential OrbMol-v2 proposed. It was relaxed in ωB97X-D3(BJ), in PySCF.", "cross_section": "The binary-encounter-Bethe (BEB) model of Kim and Rudd (Phys. Rev. A 50, 3954), a formula with no fitted constant, on the binding and kinetic energies of Hartree–Fock orbitals from PySCF 2.15.1. Those are in def2-TZVP. The level with the largest share (96%) of the orbital that ωB97X-D3(BJ)'s ion lacks is moved to ωB97M-V's vertical ionisation energy, as is any that lies above that, and the others keep Hartree–Fock's energies, which are often too deep. The rates depend strongly on those levels, so they're rougher than the peak. It's the total over all the ions that a collision gives, but leaves out excitation followed by autoionisation. Orbitals of like energies are listed together. Atoms beyond Ne have that basis uncontracted, and SBKJC core potentials, after Huo and Kim (Chem. Phys. Lett. 319, 576). Ionisation from those cores is left out.", "on_G₀W₀'s_levels": "The same sum, on ωB97X-D3(BJ)'s orbitals in that basis, with their binding energies from PySCF's G₀W₀ (density-fitted, by analytic continuation), and with no level moved. Each estimates a band of the photoelectron spectrum, without spin–orbit coupling, though beyond about 20 eV a real band often breaks up into satellites. Levels that DFT puts deeper than 40 eV only keep DFT's energies, and are marked so. A level's make-up is Löwdin's, in the free atoms' orbitals.", "dipole_and_polarisability": "ωB97M-V without its VV10 term, in PySCF, with all electrons in x2c-TZVPPall and diffuse functions. The polarisability is the electronic part alone, from the dipole in small static fields."}, "checks_against_measurements": ["On 1 measured peak cross section of a transition metal's compound, BEB on Hartree–Fock's levels is off by 0.30 Å² (2.0%), but that is too few to judge. BEB on G₀W₀'s levels is off by 9.7%.", "The rates, and the cross sections away from the peak, aren't checked.", "On 23 measured first photoelectron bands of transition metals' compounds (mostly closed shells), G₀W₀ is off by a mean of 0.25 eV (2.6%) and at most 0.7 eV, which passes the limit of 5% that was set beforehand. Their deeper levels aren't checked.", "On 16 measured polarisabilities (of hydrides, halides, three metallocenes and OsO4), ωB97M-V is off by a mean of 0.31 Å³ (3.6%), which passes the limit of 6% that was set beforehand, as do its trends. It had no case like this one, so this counts as unchecked."], "vertical_ionisation_energy_eV": {"ωB97M-V": 8.86, "PBE0-D3(BJ)": 8.47, "r²SCAN-D4": 8.2, "B2GP-PLYP-D3(BJ)": 8.81, "CCSD(T)": 8.93}, "Hartree–Fock_orbitals_[binding_eV,kinetic_eV,electrons]": [[9.6, 19.9, 6, "moved to the ionisation energy"], [10.3, 24.2, 2], [10.6, 24.5, 2], [10.9, 22.6, 2], [13.2, 25.3, 4], [13.7, 24.7, 2], [16.0, 25.3, 6], [16.4, 24.6, 2], [16.9, 24.6, 4], [22.7, 22.0, 4], [23.1, 21.1, 2], [27.8, 25.4, 4], [28.4, 26.0, 2], [45.3, 56.9, 6], [73.0, 32.5, 2], [306.8, 436.0, 6]], "BEB_cross_section_Å²": {"10 eV": 0.798, "12 eV": 2.75, "15 eV": 6.0, "20 eV": 11.4, "30 eV": 18.3, "50 eV": 23.3, "70 eV": 23.8, "100 eV": 22.5, "200 eV": 17.1, "500 eV": 9.74, "1000 eV": 5.83}, "its_peak": {"eV": 64, "Å²": 23.8}, "BEB_rate_coefficient_for_Maxwellian_electrons_m³_per_s": {"kT = 2 eV": {"value": 1.3e-15, "with_the_methods'_highest_and_lowest_ionisation_energies": [1.2e-15, 1.8e-15]}, "kT = 3 eV": {"value": 8.3e-15, "with_the_methods'_highest_and_lowest_ionisation_energies": [8.1e-15, 1.1e-14]}, "kT = 5 eV": {"value": 4.4e-14, "with_the_methods'_highest_and_lowest_ionisation_energies": [4.4e-14, 5.2e-14]}, "kT = 10 eV": {"value": 2e-13, "with_the_methods'_highest_and_lowest_ionisation_energies": [1.9e-13, 2.1e-13]}}, "on_G₀W₀'s_levels": {"G₀W₀_levels_[binding_eV,kinetic_eV,electrons,make-up]": [[9.1, 21.3, 6, "83% S 3p"], [9.6, 26.1, 2, "78% S 3p"], [9.8, 26.6, 2, "78% S 3p"], [10.1, 24.3, 2, "77% S 3p"], [12.5, 25.9, 4, "46% S 3p, 33% C 2p"], [12.9, 25.2, 2, "45% S 3p, 32% C 2p"], [14.9, 25.7, 6, "58% C 2p, 33% H 1s"], [15.2, 25.0, 2, "55% C 2p, 32% H 1s"], [15.6, 25.0, 4, "56% C 2p, 32% H 1s"], [19.7, 23.1, 4, "44% S 3s"], [20.1, 22.0, 2, "46% S 3s"], [23.9, 25.5, 4, "37% C 2s, 29% S 3s"], [24.5, 26.2, 2, "39% C 2s, 25% S 3s"], [38.8, 56.2, 6, "98% Sc 3p"], [62.3, 32.2, 2, "98% Sc 3s", "DFT's"], [280.7, 435.6, 6, "99% C 1s", "DFT's"]], "BEB_cross_section_Å²": {"10 eV": 0.65, "12 eV": 2.85, "15 eV": 6.39, "20 eV": 12.4, "30 eV": 20.2, "50 eV": 25.4, "70 eV": 25.9, "100 eV": 24.4, "200 eV": 18.5, "500 eV": 10.5, "1000 eV": 6.29}, "its_peak": {"eV": 64, "Å²": 26.0}, "BEB_rate_coefficient_for_Maxwellian_electrons_m³_per_s": {"kT = 2 eV": 1.3e-15, "kT = 3 eV": 8.8e-15, "kT = 5 eV": 4.8e-14, "kT = 10 eV": 2.1e-13}, "agreement": "Its first level, at 9.05 eV, is 2% above ωB97M-V's vertical ionisation energy. Its peak is 9% above that on Hartree–Fock's levels, and its rate at kT = 3 eV is 6% above theirs."}, "in_ωB97M-V": {"dipole_moment_D": 1.56, "mean_polarisability_Å³": 20.9}, "atoms_in_ωB97X-D3(BJ)_Å": "Sc 0.000 0.000 0.000; C -0.782 1.033 2.620; S 0.296 1.860 1.406; H -1.116 0.025 2.304; H -0.241 0.908 3.568; H -1.687 1.631 2.793; C -1.518 -2.651 -1.175; S -1.645 -1.686 0.364; H -0.668 -2.336 -1.797; H -2.447 -2.543 -1.752; H -1.384 -3.712 -0.921; C -0.447 0.578 -2.540; S 1.212 0.044 -2.018; H -0.411 1.590 -2.964; H -1.221 0.626 -1.728; H -0.874 -0.118 -3.275", "run_times": ["ωB97X-D3(BJ) relaxations of a neutral species, with its vibrations, and its single points in four functionals and with spin–orbit coupling, and its ions at that structure, its Hartree–Fock orbitals and its dipole in small fields, in PySCF (16 atoms): 1,222 s on 8 vCPUs (Intel Xeon).", "ωB97X-D3(BJ) single points of a neutral and its cation, with the neutral's Hartree–Fock orbitals and G0W0 levels, in PySCF (16 atoms): 240 s on 8 vCPUs (Intel Xeon)."]}